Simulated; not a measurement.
{"formula": "Y7SbSe5", "space_group": "Cmcm", "property": "electric field gradients and quadrupole couplings", "method": {"name": "r²SCAN+rVV10", "program": "dft", "known_error": "In our tests on 74 crystals, none a known magnet or with a U, 83 quadrupole couplings lay typically 10% from the measured ones, but small ones can be far off, and in four salts with nearly degenerate d orbitals Fe's Mössbauer splittings were mostly 1.6 to 3 times too large."}, "notes": ["The gradients are for atoms at rest. Vzz is the tensor's principal value of largest size. A coupling is the size of eQVzz/h, for the isotope's tabulated quadrupole moment Q (Stone, IAEA, INDC(NDS)-0833, 2021). A site's number counts its element's sites in the structure's order.", "Spin–orbit coupling is left out, which can move the gradients at and beside Sb. In our tests it moved some heavy elements' by next to nothing, and Bi's in Bi₂Se₃ by over half.", "The gradients are those of the magnetic state, whose order, uneven filling of the orbitals or slight distortion can give a site a gradient or an asymmetry that the structure's symmetry forbids. Where it makes a site's atoms differ, the largest is given. An NQR line leaves out the hyperfine field of that order, which would split it."], "caution": "Some of these results are doubtful; see the notes after them.", "values": {"sites": {"Y1": {"Vzz_1e21_V_per_m2": 2.04, "asymmetry": 0.69}, "Y2": {"Vzz_1e21_V_per_m2": 3.82, "asymmetry": 0.0}, "Y3": {"Vzz_1e21_V_per_m2": -1.96, "asymmetry": 0.4}, "Y4": {"Vzz_1e21_V_per_m2": -2.03, "asymmetry": 0.05}, "Sb": {"Vzz_1e21_V_per_m2": -11.9, "asymmetry": 0.96, "Vzz_axis": "along a", "isotope": "121Sb", "quadrupole_coupling_size_MHz": 156, "highest_NQR_line_MHz": 41.5}, "Se1": {"Vzz_1e21_V_per_m2": 3.24, "asymmetry": 0.1}, "Se2": {"Vzz_1e21_V_per_m2": -1.56, "asymmetry": 0.34}, "Se3": {"Vzz_1e21_V_per_m2": -3.26, "asymmetry": 0.16}}}, "structure": {"cell": {"a": 4.059, "b": 13.356, "c": 24.026}, "sites": [["Y", "4c", 0, 0.4765, 0.25], ["Y", "8f", 0, 0.0979, 0.6195], ["Y", "8f", 0, 0.1852, 0.1779], ["Y", "8f", 0, 0.3616, 0.537], ["Sb", "4c", 0, 0.8076, 0.25], ["Se", "4a", 0, 0, 0], ["Se", "8f", 0, 0.2762, 0.0712], ["Se", "8f", 0, 0.4523, 0.6412]], "relaxed_in": "r²SCAN+rVV10", "starting_structure": "a calculated one from the Alexandria database"}, "ground_state": {"method": "r²SCAN+rVV10", "program": "dft", "energy_above_hull_meV_per_atom": 0, "magnetic_order": "ferromagnetic", "kind_of_order_is_decided_in_this_method": false}, "notes_on_the_results": {"notes": ["By Löwdin's projections, Sb's p orbital along the axis of Vzz holds 1.31 electrons, and the two across it 1.28 each on average. These counts move charge from anions to cations, so they compare only between sites with like neighbours, and to about 0.03 electron. In our tests an imbalance of under 0.2 electron followed the gradient poorly.", "At Y1, Y2, Y3, Y4, Se1, Se2 and Se3, a coarser mesh of k-points may change the gradient by up to a quarter, or by 0.04 × 10²¹ V/m² where it is small.", "Where the asymmetry is near 1, Vzz's sign and axis say little.", "The remaining notes are on the crystal's structure and ground state.", "The magnetic order is undecided, since a rougher run with opposed spins, which are slight within the atomic spheres, ended near or below parallel spins and wasn't followed up. DFT often gives a metal weak moments that the real one lacks, so this one's may not be real."]}, "run_times": {"this_property": ["r²SCAN+rVV10 single point with electric field gradients, 2 runs (26 atoms, spin-polarised): 2.4 min (80 k-points) and 3.2 min (216 k-points) on 16 vCPUs (Intel Xeon).", "r²SCAN+rVV10 single point (26 atoms, 160 k-points, spin-polarised): 6.2 min on 16 vCPUs (Intel Xeon).", "Together these used 3.2 vCPU-hours."]}}